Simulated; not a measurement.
{"formula": "Zr5Si3", "space_group": "P6_3/mcm", "property": "the elastic constants, and the bulk, shear and Young's moduli, in a hybrid", "method": {"name": "small strains in a hybrid, starting from the crystal as relaxed in HSEsol", "program": "dft", "run_in": "HSEsol", "as_run": ["The DFT code strained the relaxed crystal in HSEsol. Its stresses are corrected for a coarse k-mesh by runs of r²SCAN. r²SCAN has next to no gap there, so that correction is rough."], "in_general": "The crystal is strained slightly along each independent direction, in the hybrid that relaxed it and its own magnetic order. Each cell's atoms are relaxed on a coarse k-mesh, and r²SCAN's change of stress on a fine one corrects for that, except in a magnetic or correlated insulator, or where a strain nearly closes r²SCAN's gap. The moduli are Hill's means at 0 K. The DFT code relaxes the crystal and each strained cell's atoms, and gives the stresses. Our own scripts combine them and fit the constants."}, "caution": "Some of these results are doubtful; see the notes after them.", "values": {"bulk_modulus_in_GPa": 145, "shear_modulus_in_GPa": 98, "Young's_modulus_in_GPa": 240}, "structure": {"cell": {"a": 7.925, "c": 5.507}, "sites": [["Zr", "4d", "1/3", "2/3", 0], ["Zr", "6g", 0.2539, 0, 0.25], ["Si", "6g", 0.6107, 0, 0.25]], "relaxed_in": "HSEsol", "starting_structure": "a measured one from the Crystallography Open Database"}, "notes_on_the_results": {"notes": ["The DFT code strained the relaxed crystal in HSEsol. Its stresses are corrected for a coarse k-mesh by runs of r²SCAN. r²SCAN has next to no gap there, so that correction is rough.", "Elastic constants in GPa (atoms relaxed under strains of about 2%, x along a and y in the plane of a and b): C₁₁ = 294, C₁₂ = 100, C₁₃ = 62.4, C₃₃ = 271, C₄₄ = 92.3.", "A polycrystal, by Hill's mean: bulk modulus 145 GPa, shear modulus 98.3 GPa, Young's modulus 240 GPa, Poisson's ratio 0.22.", "With 80 k-points on the coarse mesh in place of 36, the bulk and shear moduli are 145 and 99.1 GPa, and single strains' stiffnesses move by up to 2%.", "Held at the hybrid's lattice and not its own, and with its atoms relaxed, r²SCAN gives a bulk modulus of 150 GPa and a shear modulus of 95.3 GPa."], "on_the_method": {"caveats": ["With 80 k-points on the coarse mesh in place of 36, the bulk and shear moduli are 145 and 99.1 GPa, and single strains' stiffnesses move by up to 2%."]}}, "run_times": {"this_calculation": ["r²SCAN relaxation in a fixed cell for the elastic constants, 5 runs (16 atoms, 704 k-points): from 18 s (3 steps) to 76 s (5 steps) on 16 vCPUs, summing to 4.2 min.", "HSEsol relaxation in a fixed cell for the elastic constants, 4 runs (16 atoms, 36 k-points, 5 steps): 3.6 to 6.4 min each on 16 vCPUs, summing to 21 min.", "r²SCAN single point for the elastic constants, 8 runs (16 atoms): from 8 s (36 k-points) to 29 s (80 k-points) on 4 vCPUs, summing to 2.1 min.", "r²SCAN single point for the elastic constants, 4 runs (16 atoms, 704 k-points): 6 to 28 s each on 16 vCPUs, summing to 62 s.", "HSEsol single point for the elastic constants, 3 runs (16 atoms, 80 k-points): 69 s to 3.6 min each on 16 vCPUs, summing to 7.0 min.", "HSEsol single point for the elastic constants (16 atoms, 80 k-points): 87 s on 32 vCPUs (AMD EPYC).", "Together these used 9.7 vCPU-hours."]}}